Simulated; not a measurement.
{"formula": "Cu2InGa3", "space_group": "P-4m2", "property": "Bader charges", "method": {"name": "r²SCAN, with Bader's analysis of the density", "program": "our DFT code", "known_error": "In our tests on over 100 crystals, our DFT code's and VASP's mean charges of an element differed by 0.01 e in the median, and by about 0.3 e at most, in perchlorates, where our DFT code's match a calculation with all the electrons."}, "notes": ["Sites are numbered by element in the order of the structure's list, and are given only where an element's atoms differ by 0.05 e or more.", "A Bader charge is not an oxidation state: in a salt it's usually smaller, and in an alloy it also counts how the atoms share the space.", "Our own script averages the atoms' charges, and gives any maximum of the density on a bond between two like atoms of a non-metal or metalloid to those atoms.", "Electrons between the atoms, as in an electride, count as an atom's unless the density has a maximum there."], "structure": {"cell": {"a": 4.172, "c": 5.909}, "sites": [["Cu", "2g", 0, 0.5, 0.2668], ["In", "1a", 0, 0, 0], ["Ga", "1b", 0.5, 0.5, 0], ["Ga", "1c", 0.5, 0.5, 0.5], ["Ga", "1d", 0, 0, 0.5]], "relaxed_in": "r²SCAN", "starting_structure": "a calculated one from the Open Quantum Materials Database"}, "values": {"mean_charges_e": {"Cu": -0.47, "In": 0.38, "Ga": 0.19}, "charges_of_unlike_sites_e": {"Ga1": 0.1, "Ga2": 0.25, "Ga3": 0.21}, "mean_basin_volumes_Å3": {"Cu": 15.3, "In": 20.1, "Ga": 17.4}}, "ground_state": {"method": "r²SCAN", "program": "our DFT code", "energy_above_hull_meV_per_atom": 33, "magnetic_order": "none"}, "run_times": {"this_property": ["Our DFT code, r²SCAN single point with Bader charges (6 atoms, 864 k-points): 26 s on 4 vCPUs (AMD EPYC)."]}}